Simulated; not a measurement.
{"formula": "Sr2ZnSbAs", "space_group": "P2_1/m", "property": "refractive index and optical absorption", "method": {"name": "r²SCAN+rVV10 by independent particles, moved to HSE06's gap, without excitons, local fields, phonons or spin–orbit coupling", "program": "dft", "known_error": "In our tests on 54 crystals with direct gaps over 1.2 eV, it missed the refractive index measured below the gap by 3% on average, while Abbe numbers were about a quarter too high, and absorption near the edge was often only half the measured."}, "notes": ["If p, d or f levels of Sb form a band edge, spin–orbit coupling mixes them, which can brighten a weak or forbidden transition, though not one that parity forbids, and can shrink the spread between polarisations.", "The remaining notes are on the crystal's structure and ground state.", "Without spin–orbit coupling, a narrow gap in r²SCAN+rVV10 of a compound of Sb, Te, Hg or Tl can be too wide as well as too narrow."], "caution": "Some of these results are doubtful; see the notes after them.", "structure": {"cell": {"a": 7.617, "b": 4.459, "c": 9.41, "beta": 106.49}, "sites": [["Sr", "2e", 0.1884, 0.25, 0.3991], ["Sr", "2e", 0.2304, 0.25, 0.9683], ["Zn", "2e", 0.5075, 0.25, 0.7343], ["Sb", "2e", 0.6929, 0.25, 0.3028], ["As", "2e", 0.8269, 0.25, 0.8234]], "relaxed_in": "r²SCAN+rVV10", "starting_structure": "a calculated one from the Alexandria database"}, "values": {"refractive_index_at_long_wavelengths": 3.04, "electronic_permittivity": 9.26, "refractive_index_at_589_nm": 4.04, "refractive_index_at_589_nm_by_polarisation": {"at 4° from c": 3.47, "nearly perpendicular to the bc plane": 4.25, "along b": 4.39}, "birefringence_at_long_wavelengths": 0.491, "birefringence_at_589_nm": 0.923, "abbe_number": null, "onset_of_direct_absorption_at_1_per_μm_eV": 1.59, "onset_above_band_gap_eV": 0.68, "onset_of_direct_absorption_at_10_per_μm_eV": 1.98, "direct_absorption_at_589_nm_per_μm": 19, "efficiency_of_an_ideal_solar_cell_0.5_μm_thick_by_direct_absorption_percent": 15.7}, "ground_state": {"method": "r²SCAN+rVV10", "program": "dft", "energy_above_hull_meV_per_atom": 41, "magnetic_order": "none"}, "notes_on_the_results": {"notes": ["Every transition is moved up by 0.30 eV, which makes the least direct gap 1.12 eV, as in HSE06. The band gap in HSE06 is 0.92 eV, and without phonons nothing is absorbed between the two.", "The transition across r²SCAN+rVV10's least direct gap, at Γ, is forbidden or nearly so: its Kane energy 2|p|²/m is under 0.01 eV. The first transition at that point whose mean Kane energy is 1 eV or more lies 0.27 eV higher.", "Direct absorption that is under 1 per μm, but can still matter in a thick piece, begins at the least direct gap of 1.12 eV.", "Some polarisation reaches 1 per μm at 1.42 eV, and at 1.95 eV all of them do, a spread of 0.53 eV. The first polarisation lies along b and the last at 16° from c, 90° apart.", "Up to 8 eV, the mean ε₂, smoothed by 0.1 eV, has a peak of 12 at 2.9 eV.", "Light of 589 nm lies above the direct gap, so the index there is the real part of a complex one, which we haven't tested and which can change fast with the wavelength. The mean index doesn't rise from 656 nm to 486, where it is 4.02 and 3.82, so it has no Abbe number.", "Sunlight (AM1.5G) offers 52.1 mA/cm² above the band gap of 0.92 eV, of which a film 500 nm thick on a mirror, with no reflection at its front, absorbs 27.7 by direct transitions. With only the radiative loss of a perfect absorber with that gap, a film's efficiency would be 15.7%.", "Spin–orbit coupling, which is left out, narrows the least direct gap by 0.05 eV, and may move the onsets by as much.", "The onsets share the error of HSE06's gap. In our tests on 27 semiconductors to which it gave under 1 eV, HSE06 missed the measured gap by 0.2 eV on average."]}, "run_times": {"this_property": ["HSE06 single point with band energies (10 atoms, 50 k-points, bands at 6 k-points): 30 s on 16 vCPUs (AMD EPYC).", "r²SCAN+rVV10 single point with independent-particle optics (10 atoms, 120 k-points, 60-point k-mesh for the optics, 136 bands, k·p interpolation between the k-points): 1.9 min on 4 vCPUs (Intel Xeon).", "r²SCAN+rVV10 single point with independent-particle optics (10 atoms, 120 k-points, 1 k-point for the optics, 37 empty bands): 72 s on 4 vCPUs (Intel Xeon).", "Together these used 21 vCPU-minutes."]}}